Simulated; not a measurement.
{"formula": "Cr4Al11", "space_group": "P-1", "property": "lattice thermal conductivity", "of": {"temperature_K": 300}, "method": {"name": "harmonic phonons by finite displacements in r²SCAN", "program": "Our DFT code for the forces and phonopy 4.13 for the interpolation, with our own scripts for the force constants and sums", "known_error": "In our tests of r²SCAN, 11 of 136 crystals with a measured structure had an imaginary mode, and in 7 crystals whose lowest mode was at 20i to 73i cm⁻¹, VASP's lay within 9 cm⁻¹ of it."}, "notes": ["Those differ slightly, which adds to the error of any difference between the runs, and can by itself fail a check.", "The electrons are smeared by 0.15 eV, which weakens any anomaly that comes from the Fermi surface.", "The k-points can move a metal's low modes far: in our tests a denser mesh raised one by half in one metal, and made a large imaginary one real in another.", "Wavevectors q are in the reciprocal axes of the conventional cell.", "The remaining notes are on the crystal's structure and ground state.", "r²SCAN puts the magnetic metals Cr, Fe and Co too low in energy beside many of their compounds, so one that has been made can seem unstable, most of all where that element is among its competing phases.", "r²SCAN can give a metal moments that are too large, or that the real one lacks, and can choose the wrong order."], "values": {"conductivity_W_per_m_K": null}, "structure": {"cell": {"a": 5.134, "b": 5.155, "c": 8.888, "alpha": 74.47, "beta": 90.49, "gamma": 79.48}, "sites": [["Cr", "2i", 0.2833, 0.8474, 0.6038], ["Cr", "2i", 0.3467, 0.597, 0.1314], ["Al", "1a", 0, 0, 0], ["Al", "2i", 0.0565, 0.798, 0.3261], ["Al", "2i", 0.1492, 0.5175, 0.8754], ["Al", "2i", 0.2062, 0.2519, 0.362], ["Al", "2i", 0.4283, 0.3258, 0.6232], ["Al", "2i", 0.4988, 0.0945, 0.124]], "relaxed_in": "r²SCAN", "starting_structure": "a calculated one from the Materials Cloud three-dimensional crystals database, as copied in the data set Massive Atomic Diversity"}, "ground_state": {"method": "r²SCAN", "program": "our DFT code", "energy_above_hull_meV_per_atom": 79, "magnetic_order": "antiferromagnetic"}, "notes_on_the_results": {"notes": ["No conductivity was calculated, since the Boltzmann equation needs every phonon to be real.", "There are imaginary modes at 2 of the 8 wavevectors that were calculated. The lowest calculated mode is 43i cm⁻¹ at q = (1/2, 0, 0). It has 96% of its kinetic energy on Al. Al moves furthest. So in r²SCAN the crystal would distort at 0 K, but that functional can invent such a mode in a magnetic metal. In our test it gave a stable ferromagnet (hcp Co) a mode of about 250i cm⁻¹ in two codes, where PBEsol has a real one at 266 cm⁻¹."]}, "run_times": {"this_property": ["Our DFT code, r²SCAN single point, 275 runs (spin-polarised): from 19 s (30 atoms, 96 k-points) to 7.4 min (60 atoms, 120 k-points) on 16 vCPUs, summing to 8.6 h.", "Our DFT code, r²SCAN single point, 15 runs (60 atoms, 48 k-points, spin-polarised): 3.0 to 7.7 min each on 16 vCPUs (AMD EPYC), summing to 75 min.", "phonopy, phonon spectrum and thermal properties from given force constants (15 atoms): 2 s on 4 vCPUs (AMD EPYC).", "phonopy, phonon density of states from given force constants (15 atoms): 2 s on 4 vCPUs (AMD EPYC).", "Together these used 157 vCPU-hours."]}}